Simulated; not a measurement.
{"material": "amorphous SiO₂/largely crystalline HfO₂ with an oxide layer of 75% Sn and 25% Y", "family": "dipole layers between amorphous silica and largely crystalline hafnia", "design": {"dopant": "Sn", "codopant": "Y", "share": 25}, "added_cations_1e14_per_cm2": {"Sn": 5.44, "Y": 1.81}, "method": "Learned potentials made this structure. NEP89 quenched the two films, and PET-MAD relaxed them, and then, with every mass set to 25 u, melted the middle of the stack at 5000 K, held it at 3200 K for 4.5 ps, cooled it to 1400 K in 9 ps and then to 100 K, and relaxed it. r²SCAN at 500 eV (PAW, Γ point, dipole correction) then relaxed it for up to 12 steps, towards 0.12 eV/Å. Atoms tagged 0 stayed where the potentials put them, and those tagged 2 moved as one body. The undoped stacks' and crystalline oxides' values were calculated beforehand in the DFT code, with the same PAW files. A threshold shift is the vacuum step of a blank, which is the same stack with a layer of HfO₂, less this stack's.", "check_against_measurements": "This method missed its check: for six elements, differences between mean shifts were 0.32 V off, where 0.25 was allowed and predicting no change gives 0.44. That supports a large change's direction, and not its size. The other quantities are unchecked. No measured shift was compared for Sn. Measured with Y alone, in other stacks: −0.14 V for 0.1 nm of its oxide, and −0.22 V for 0.7 nm (Zheng et al., IEEE Transactions on Electron Devices, 2022).", "limits": "There is no silicon channel, gate metal or fixed charge, and the layer was put at the interface by hand. The potentials have no explicit long-range electrostatics. PET-MAD's energies favour large dipoles more than r²SCAN's do, so it probably exaggerates differences between layers. The slab's free faces can set its gap. The melt's height is fixed by an assumed volume for each oxide, which the added thickness mostly repeats.", "note": "This is one small glass. Its step scatters from glass to glass by 0.6 to 1.2 V, depending on the layer, so only the mean of many is a prediction. A state's shares are as the DFT code divides it among the atoms, and another division would give other shares.", "zero_of_the_shifts": "The blank only adds HfO₂ to HfO₂, which should shift nothing, yet its vacuum step lies 0.26 ± 0.05 V from that of the stack with no layer, for an unknown cause. So the zero of these shifts is unsure by about that much, and those from the blank were mostly more negative than the measured ones. This layer's mean shift is negative from the blank and positive from the stack with no layer, so the calculation doesn't show which way it moves a threshold.", "threshold_shift_of_all_cells_V": {"mean": -0.056, "standard_error": 0.067, "cells": 123, "mean_from_the_stack_with_no_layer": 0.187}, "r2SCAN": {"vacuum_step_hafnia_less_silica_eV": -2.001, "slab_gap_eV": 3.159, "highest_filled_state_shares": {"O": 0.95, "Si": 0.03, "Hf": 0.01, "Sn": 0.0, "Y": 0.01}, "lowest_empty_state_shares": {"O": 0.6, "Si": 0.01, "Hf": 0.13, "Sn": 0.25, "Y": 0.01}, "threshold_shift_V": 0.612, "largest_force_left_eV_per_angstrom": 1.048, "dopants": {"Sn": {"effective_coordination_number": 5.12, "oxygen_bond_angstrom": 2.034, "share_of_its_oxygens_on_Si": 0.41, "share_of_its_oxygens_on_Hf": 0.76}, "Y": {"effective_coordination_number": 5.7, "oxygen_bond_angstrom": 2.31, "share_of_its_oxygens_on_Si": 0.36, "share_of_its_oxygens_on_Hf": 0.71}}, "Si_O_Si_bridges": 41, "oxygens_on_one_Si": 16, "O_O_bonds": 0}, "structure_from_the_learned_potentials": {"cell_angstrom": [10.5, 10.5, 29.0], "elements": "O O O Si O O Si Si O O O O O O Si O O Si Si O O O Si O O Si Si Si Si O O O Si Si O O O O O O O O O Si O Si O O O O O O Si Si Si O Si O Si O Si O O Si O Si Si O O O O O O O Hf O O O Hf O O O Hf O O O O Hf Hf Hf O Hf Hf Hf O Hf Hf O Hf O Hf Hf O O O Hf Hf O O O O O Hf O O O Hf O O O Hf Hf O Hf O Hf Hf O O O O O O O O O Hf O O O O O O O Sn O Sn O O O O Sn O Y O O O O Sn O O Sn Y Sn O O O", "tags": "00101011101100111000011000001111010101111000110011001100011111110000110021212221121112122211212111211121221221111212221222212111111222112222121211111111111111111111111", "positions_angstrom": [[1.993, 1.491, 8.808], [4.124, 2.274, 7.412], [1.5, 9.761, 11.808], [9.264, 4.665, 5.887], [8.437, 8.946, 9.974], [5.684, 2.677, 5.38], [4.949, 9.405, 9.336], [3.719, 4.346, 11.02], [8.726, 1.003, 10.36], [8.797, 4.752, 7.442], [6.945, 8.239, 12.137], [0.907, 5.597, 9.383], [2.145, 7.383, 7.872], [10.11, 0.345, 8.564], [6.383, 5.41, 10.611], [9.834, 8.486, 12.484], [3.549, 3.436, 9.695], [0.971, 0.713, 7.801], [4.201, 2.12, 5.806], [4.209, 0.537, 5.444], [8.827, 8.846, 5.897], [4.515, 3.599, 12.275], [8.696, 10.344, 9.197], [0.707, 1.694, 6.518], [6.186, 9.282, 5.876], [2.077, 8.446, 6.639], [9.853, 7.606, 6.207], [4.667, 9.713, 6.264], [3.06, 10.044, 11.521], [3.972, 9.298, 12.635], [6.759, 4.972, 12.191], [6.63, 4.57, 9.216], [0.854, 7.152, 8.836], [9.439, 2.434, 10.726], [7.365, 2.613, 7.511], [4.746, 5.564, 10.678], [4.688, 10.034, 7.853], [5.721, 7.955, 9.28], [10.078, 5.434, 11.656], [0.703, 8.018, 10.184], [0.433, 9.65, 17.293], [10.065, 7.369, 7.833], [2.804, 2.816, 5.233], [7.881, 3.848, 8.429], [3.483, 9.522, 10.042], [8.455, 1.79, 13.579], [1.689, 9.894, 7.244], [1.978, 3.761, 7.51], [0.44, 3.107, 10.62], [7.427, 6.669, 10.487], [3.549, 8.567, 5.964], [7.71, 10.076, 7.9], [3.571, 1.878, 15.819], [0.722, 4.748, 10.781], [2.926, 2.761, 8.379], [8.186, 3.61, 5.214], [1.425, 3.113, 6.124], [6.076, 9.93, 10.432], [9.372, 9.389, 13.803], [8.537, 8.271, 14.626], [6.959, 8.33, 10.402], [8.381, 0.141, 13.378], [9.114, 2.511, 12.317], [0.824, 8.303, 11.772], [9.304, 6.249, 5.471], [7.235, 2.443, 5.889], [7.643, 9.903, 6.29], [7.726, 0.898, 5.598], [8.715, 3.428, 9.709], [2.23, 4.775, 11.521], [0.268, 4.088, 5.554], [0.856, 7.983, 5.655], [8.275, 4.89, 23.733], [2.022, 7.615, 15.679], [1.731, 3.137, 23.357], [7.29, 2.955, 18.408], [8.273, 1.391, 23.729], [0.259, 10.139, 21.972], [9.646, 8.388, 22.258], [0.879, 3.735, 19.056], [3.484, 9.583, 17.514], [0.257, 3.14, 21.97], [0.122, 10.325, 19.212], [3.316, 3.725, 18.17], [4.595, 4.744, 20.12], [2.982, 10.145, 21.774], [4.614, 8.502, 20.141], [1.732, 10.138, 23.36], [1.732, 6.637, 23.353], [6.982, 6.638, 23.361], [7.302, 2.832, 14.14], [2.582, 2.762, 19.796], [4.398, 8.39, 22.256], [3.547, 10.175, 19.486], [3.026, 8.39, 23.726], [0.282, 0.814, 16.057], [9.263, 3.037, 19.029], [6.599, 8.734, 17.44], [6.978, 3.138, 23.358], [1.788, 1.022, 19.357], [5.421, 3.715, 17.986], [5.598, 4.629, 14.043], [0.583, 1.389, 23.786], [7.073, 0.834, 16.31], [3.026, 4.888, 23.724], [9.645, 1.388, 22.258], [2.034, 6.267, 14.317], [5.834, 8.392, 23.786], [5.508, 3.137, 21.968], [9.204, 3.881, 16.913], [4.136, 1.542, 20.173], [10.255, 5.969, 14.37], [5.438, 10.318, 16.706], [2.984, 6.64, 21.77], [3.986, 5.727, 14.203], [5.51, 6.64, 21.971], [4.393, 1.388, 22.258], [0.585, 4.891, 23.783], [9.207, 4.929, 19.905], [8.233, 10.139, 21.775], [6.981, 10.138, 23.358], [9.644, 4.889, 22.258], [8.276, 8.388, 23.731], [9.961, 5.6, 16.224], [0.585, 8.386, 23.784], [4.949, 6.546, 19.426], [8.817, 6.749, 19.212], [4.543, 1.869, 17.116], [9.332, 8.66, 19.821], [5.509, 0.063, 18.761], [8.464, 6.687, 17.168], [8.232, 6.638, 21.775], [0.26, 6.638, 21.964], [5.833, 4.888, 23.783], [1.722, 9.0, 19.438], [1.435, 4.954, 16.073], [4.397, 4.888, 22.254], [5.832, 1.388, 23.784], [2.979, 3.134, 21.771], [3.024, 1.39, 23.734], [0.375, 6.559, 17.952], [8.23, 3.142, 21.774], [6.927, 7.176, 19.568], [5.512, 10.14, 21.965], [7.726, 2.659, 16.175], [0.127, 10.001, 14.576], [1.907, 5.14, 17.984], [9.843, 1.374, 17.77], [9.406, 1.915, 14.969], [3.939, 3.032, 14.69], [1.672, 7.284, 12.676], [4.286, 1.772, 13.118], [5.574, 5.662, 17.804], [8.52, 6.414, 12.73], [6.072, 3.862, 16.079], [6.987, 6.044, 14.636], [3.154, 1.159, 11.688], [1.987, 1.779, 16.093], [5.86, 9.538, 13.088], [3.08, 6.707, 18.385], [6.031, 0.966, 12.876], [1.935, 8.252, 17.534], [6.876, 9.383, 19.78], [7.094, 7.6, 15.895], [5.808, 8.936, 15.005], [4.114, 0.566, 14.99], [9.582, 1.377, 20.174]]}, "structure_after_r2SCAN": {"cell_angstrom": [10.5, 10.5, 29.0], "elements": "O O O Si O O Si Si O O O O O O Si O O Si Si O O O Si O O Si Si Si Si O O O Si Si O O O O O O O O O Si O Si O O O O O O Si Si Si O Si O Si O Si O O Si O Si Si O O O O O O O Hf O O O Hf O O O Hf O O O O Hf Hf Hf O Hf Hf Hf O Hf Hf O Hf O Hf Hf O O O Hf Hf O O O O O Hf O O O Hf O O O Hf Hf O Hf O Hf Hf O O O O O O O O O Hf O O O O O O O Sn O Sn O O O O Sn O Y O O O O Sn O O Sn Y Sn O O O", "tags": "00101011101100111000011000001111010101111000110011001100011111110000110021212221121112122211212111211121221221111212221222212111111222112222121211111111111111111111111", "positions_angstrom": [[1.993, 1.491, 8.808], [4.124, 2.274, 7.412], [1.519, 9.98, 11.724], [9.264, 4.665, 5.887], [8.462, 8.977, 9.951], [5.684, 2.677, 5.38], [4.958, 9.489, 9.349], [3.722, 4.482, 10.91], [8.696, 1.036, 10.324], [8.797, 4.752, 7.442], [6.927, 8.208, 12.001], [0.907, 5.612, 9.389], [2.145, 7.383, 7.872], [10.11, 0.345, 8.564], [6.364, 5.479, 10.497], [9.854, 8.628, 12.395], [3.548, 3.507, 9.646], [0.971, 0.713, 7.801], [4.201, 2.12, 5.806], [4.209, 0.537, 5.444], [8.827, 8.846, 5.897], [4.608, 3.782, 12.112], [8.7, 10.374, 9.175], [0.707, 1.694, 6.518], [6.186, 9.282, 5.876], [2.077, 8.446, 6.639], [9.853, 7.606, 6.207], [4.667, 9.713, 6.264], [3.087, 10.283, 11.485], [4.074, 9.705, 12.628], [6.743, 5.156, 12.076], [6.599, 4.522, 9.192], [0.854, 7.152, 8.836], [9.379, 2.478, 10.732], [7.365, 2.613, 7.511], [4.727, 5.71, 10.52], [4.688, 10.034, 7.853], [5.726, 8.051, 9.253], [10.061, 5.449, 11.608], [0.7, 8.142, 10.099], [0.363, 10.16, 16.979], [10.065, 7.369, 7.833], [2.804, 2.816, 5.233], [7.881, 3.848, 8.429], [3.509, 9.627, 10.06], [7.886, 1.862, 13.33], [1.689, 9.894, 7.244], [1.978, 3.761, 7.51], [0.409, 3.103, 10.715], [7.466, 6.675, 10.269], [3.549, 8.567, 5.964], [7.71, 10.076, 7.9], [3.437, 2.318, 15.618], [0.716, 4.752, 10.78], [2.926, 2.761, 8.379], [8.186, 3.61, 5.214], [1.425, 3.113, 6.124], [6.093, 10.023, 10.458], [9.334, 9.526, 13.697], [8.58, 8.456, 14.641], [7.011, 8.303, 10.302], [8.232, 0.137, 13.16], [8.818, 2.604, 12.218], [0.844, 8.516, 11.66], [9.304, 6.249, 5.471], [7.235, 2.443, 5.889], [7.643, 9.903, 6.29], [7.726, 0.898, 5.598], [8.78, 3.472, 9.657], [2.239, 4.834, 11.48], [0.268, 4.088, 5.554], [0.856, 7.983, 5.655], [8.351, 5.521, 23.362], [1.957, 8.054, 15.407], [1.807, 3.768, 22.986], [7.231, 3.437, 18.188], [8.349, 2.022, 23.358], [0.336, 10.77, 21.6], [9.722, 9.019, 21.887], [0.808, 4.275, 18.709], [3.38, 10.141, 17.181], [0.334, 3.771, 21.599], [0.095, 10.892, 18.876], [3.28, 4.361, 18.038], [4.913, 5.468, 19.686], [3.058, 10.776, 21.403], [4.622, 9.111, 19.799], [1.808, 10.77, 22.988], [1.808, 7.268, 22.982], [7.058, 7.269, 22.99], [6.999, 3.15, 13.978], [2.458, 3.287, 19.502], [4.474, 9.021, 21.884], [3.532, 10.771, 19.132], [3.102, 9.021, 23.354], [0.108, 1.257, 15.701], [9.21, 3.615, 18.709], [6.096, 8.913, 17.206], [7.055, 3.769, 22.986], [1.772, 1.555, 18.992], [5.372, 4.27, 17.796], [5.57, 4.906, 13.89], [0.659, 2.02, 23.414], [6.92, 1.201, 16.123], [3.102, 5.519, 23.352], [9.722, 2.019, 21.887], [2.049, 6.57, 14.177], [5.911, 9.023, 23.414], [5.584, 3.768, 21.596], [9.109, 4.34, 16.586], [4.125, 2.169, 19.806], [10.25, 6.269, 14.137], [5.319, 10.641, 16.39], [3.06, 7.271, 21.398], [3.968, 6.054, 14.063], [5.586, 7.271, 21.6], [4.469, 2.019, 21.886], [0.661, 5.522, 23.412], [9.233, 5.492, 19.614], [8.31, 10.77, 21.403], [7.057, 10.77, 22.986], [9.72, 5.52, 21.887], [8.352, 9.02, 23.36], [9.864, 6.1, 15.98], [0.661, 9.017, 23.413], [5.07, 7.254, 18.859], [8.86, 7.334, 18.988], [4.334, 2.377, 16.949], [9.358, 9.275, 19.523], [5.485, 0.568, 18.42], [8.381, 7.141, 17.019], [8.308, 7.27, 21.404], [0.336, 7.269, 21.592], [5.91, 5.519, 23.411], [1.698, 9.563, 19.113], [1.354, 5.402, 15.896], [4.473, 5.519, 21.882], [5.908, 2.019, 23.413], [3.055, 3.765, 21.399], [3.101, 2.021, 23.362], [0.33, 7.127, 17.701], [8.306, 3.773, 21.402], [6.99, 7.841, 19.289], [5.588, 10.771, 21.594], [7.62, 3.02, 15.979], [0.048, 10.334, 14.324], [1.859, 5.732, 17.758], [9.718, 1.857, 17.442], [8.994, 2.056, 14.701], [3.864, 3.389, 14.448], [1.742, 7.48, 12.474], [4.414, 2.005, 12.999], [5.624, 6.23, 17.28], [8.54, 6.52, 12.6], [5.984, 4.23, 15.903], [7.012, 6.278, 14.466], [3.24, 1.398, 11.593], [1.836, 2.2, 15.746], [6.04, 9.742, 12.773], [3.071, 7.283, 18.043], [6.27, 1.26, 12.849], [1.868, 8.783, 17.225], [6.864, 10.016, 19.532], [6.888, 7.798, 15.742], [5.865, 9.272, 14.743], [4.048, 0.975, 14.815], [9.656, 1.999, 19.839]]}, "run_times": ["melt and quench of 2 cells with the learned potential PET-MAD, 64 runs (167 atoms): 2,192 to 5,399 s each on 4 vCPUs (AMD EPYC, Intel Xeon).", "r²SCAN relaxation, 127 runs (167 atoms): 117 to 1,279 s each on 16 vCPUs (AMD EPYC, Intel Xeon).", "HSE06 single point, 4 runs (167 atoms): 496 to 995 s each on 16 vCPUs (AMD EPYC, Intel Xeon)."]}